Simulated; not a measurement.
{"material": "amorphous B₅₉N₄₁ at 3.317 g/cm³", "family": "covalent amorphous films", "design": {"base": "B", "second": "N", "second_percent": 41, "third": null, "third_percent": 0, "fourth": null, "fourth_percent": 0, "packing": 98}, "nominal_atomic_percent": {"B": 59.0, "N": 41.0}, "method": "Learned potentials (NEPs) cooled 6 melts of about 100 atoms (starting temperature 4900 to 5800 K) at 43 to 790 K/ps, at the design's density. Of several coolings of each, the amorphous one of lowest energy was annealed by the learned potential PET-MAD. The amorphous ones were 5 from NEP89. r²SCAN+rVV10 then relaxed each glass's atoms at 0 K. Springs hindered gas molecules from forming while it was hot, and where there is Si they also hinder any O from bonding to C or H. The density is an input. So fast a quench leaves far more dangling bonds than a real film has, and the composition may really crystallise or unmix. VASP then calculated the cells in r²SCAN+rVV10 at one k-point, without spin. A cell counts as relaxed if no force is over 0.15 eV/Å. A learned potential proposes how the ions follow a strain or a field, and directions in which it slides are pinned. That can leave one cell's modulus a fifth too high. The moduli are Voigt's averages, an upper bound. Neighbours are counted within 0.4 Å of the sum of their covalent radii but not across four-membered rings, and their means are over the atoms other than hydrogen. The mean bond length averages each kind of bond's median, and leaves out bonds to hydrogen. The formation energy is from the elements' crystals and molecules, whose runs had their own cutoff and k-meshes, with no correction. The electrons' responses are plain r²SCAN's. The spectrum is of independent electrons on a finer mesh, with the empty bands raised by HSE06's shift. The index is at 633 nm, from ε∞ in a finite field, with that spectrum's dispersion. A defect's absorption can pull a cell's index below √ε∞.", "check_against_measurements": {"summary": "Against measurements on deposited films, at their measured densities, this method's mean error, and its root-mean-square error in a change, were: Young's modulus 15% high and 31% (9 cases, and 4 with no value); index 31% high and 76% (10 cases, and 7 with no value); dielectric constant κ 4% low and 23% (13 cases, and 1 with no value). Over amorphous materials of all sorts, they were 1% high and 2% for 50 bond lengths, and 1% high and 13% for 53 coordination numbers. The index did no better than predicting no change. No formation energy or thermal conductivity was compared.", "properties": {"Young's modulus": {"bar": "missed, with an error in a change of 31%, against a bar of 22% and 143% for predicting no change", "least_change_taken_as_resolved": "37%"}, "dielectric constant κ": {"bar": "missed, with an error in a change of 23%, against a bar of 15% and 40% for predicting no change", "least_change_taken_as_resolved": "27%"}, "mean bond length": {"bar": "missed, with an error in a change of 2.7% among films, against a bar of 2% and 22% for predicting no change", "least_change_taken_as_resolved": "4%"}, "mean coordination number": {"bar": "missed, with an error in a change of 13% (15% among films), against a bar of 10% and 69% for predicting no change", "least_change_taken_as_resolved": "17%"}}, "failed": {"refractive index": "an error in a change of 76%, against a bar of 3.5% and 18% for predicting no change"}}, "caution": "Some of these results are doubtful; see the notes after them.", "density_g_per_cm3": {"mean": 3.317, "standard_error": 0.0, "cells": 5}, "youngs_modulus_gpa": {"mean": 678.722, "standard_error": 15.483, "cells": 5}, "refractive_index": {"mean": 2.692, "standard_error": 0.01, "cells": 2}, "static_dielectric_constant": {"mean": 10.569, "standard_error": 0.682, "cells": 2}, "mean_coordination": {"mean": 4.212, "standard_error": 0.039, "cells": 5}, "mean_bond_length_angstrom": {"mean": 1.586, "standard_error": 0.003, "cells": 5}, "formation_energy_ev_per_atom": {"mean": -0.602, "standard_error": 0.012, "cells": 5}, "pressure_gpa": {"mean": 27.558, "standard_error": 1.88, "cells": 5}, "reuss_lower_bound_on_youngs_modulus_gpa": 668.532, "neighbours": {"B": {"B": {"number": 1.681, "median_distance_angstrom": 1.769}, "N": {"number": 2.729, "median_distance_angstrom": 1.53}}, "N": {"B": {"number": 3.927, "median_distance_angstrom": 1.53}}}, "notes_on_the_results": {"remarks": ["1 of the 6 melts ended with crystallites or stacked layers, and is left out.", "Cell 1 gave no response to a field. Its ε∞ was very uneven or far too large, as a level in the gap can make it, and is left out.", "Cell 2 gave no response to a field. The electrons didn't reach self-consistency.", "HSE06's highest filled and lowest empty levels at Γ, which may be a defect's, lie 1.43, 1.29, 1.48, 1.42 eV apart in the cells. It puts the six levels on each side of the gap 0.77 eV further apart, on average, than r²SCAN does.", "The cells' own indices are 2.721, 2.702.", "These cells' mean spectrum absorbs at the index's wavelength (α is about 80,000 cm⁻¹), so that figure is the real part."]}, "run_times": ["melt and quenches on learned NEPs in LAMMPS, and an anneal on PET-MAD-S 1.6, 6 runs (100 atoms): 5,653 to 6,043 s each on 4 vCPUs (AMD EPYC).", "r²SCAN+rVV10 relaxation in VASP, 5 runs (100 atoms): 535 to 827 s each on 16 vCPUs (AMD EPYC, Intel Xeon).", "r²SCAN response to a field in VASP, 3 runs (100 atoms): 504 to 991 s each on 16 vCPUs (AMD EPYC).", "r²SCAN+rVV10 force constants in VASP, with no result: 211 s on 16 vCPUs (Intel Xeon).", "r²SCAN+rVV10 elastic constants in VASP, 5 runs (100 atoms): 571 to 1,517 s each on 16 vCPUs (AMD EPYC, Intel Xeon).", "HSE06 levels in VASP, 4 runs (100 atoms): 44 to 72 s each on 16 vCPUs (AMD EPYC, Intel Xeon).", "r²SCAN optical spectrum in VASP, 4 runs (100 atoms): 119 to 255 s each on 16 vCPUs (AMD EPYC, Intel Xeon).", "r²SCAN response to a field in VASP, with no result: 1,116 s on 16 vCPUs (Intel Xeon).", "r²SCAN+rVV10 force constants in VASP, 2 runs (100 atoms): 379 to 518 s each on 16 vCPUs (AMD EPYC, Intel Xeon)."]}